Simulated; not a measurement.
{"formula": "Bi14Mo5O36", "space_group": "C2", "property": "point defect", "of": {"defect": "Nb on Mo's site", "site": ["Mo", "4c", 0.1611, 0.5157, 0.9007]}, "method": {"name": "r²SCAN supercell at one k-point, searched from several starting structures in PBEsol, relaxed in VASP, given its energies by single points in our DFT code, corrected for its size, and set against HSE06's band edges", "program": "VASP 6.6.1 for the supercells' structures, with our DFT code for their energies, our DFT code for the band edges and the permittivity, and pydefect 0.10.1 for the correction", "known_error": "Twenty-four acceptors' levels were 0.26 eV from measured ones on average, and mostly too deep; formation energies were 0.5 eV off for Schottky and Frenkel pairs, nearly all in halides, and a like calculation of neutral oxygen vacancies was 0.8 eV off. All those tests but the oxygen vacancies' had VASP's energies for the supercells, and not our DFT code's. The cells weren't relaxed again in our DFT code, which would usually change the energies only slightly."}, "notes": ["Charges from +1 to −1 were calculated, in a supercell of 110 atoms whose images lie 10.4 Å apart. There, at one mean-value k-point, away from Γ, VASP relaxed nine defect structures with PBEsol, and then, with r²SCAN, the best at each charge that the defect held. A relaxation stops, often at its first step in the second functional, once it is predicted to gain under 4 meV more in the first or 8 meV in the second, and that gain is counted. One that runs out of steps may have up to 50 meV left. The size correction (after Kumagai and Oba) uses a static permittivity of 28 to 43 by axis. Of three sites it is on the one that is lowest at a charge of −1, by 0.29 and 0.31 eV in PBEsol. Its other charges were started only there, and on another site its levels may differ.", "Where Nb has a partly filled d or f shell, its levels are less sure, since r²SCAN misplaces such a shell."], "caution": "Some of these results are doubtful; see the notes after them.", "structure": {"cell": {"a": 34.482, "b": 5.665, "c": 8.664, "beta": 99.48}, "sites": [["Bi", "4c", 0.0263, 0, 0.327], ["Bi", "4c", 0.0518, 0.5, 0.6067], ["Bi", "4c", 0.1049, 0.4772, 0.2676], ["Bi", "4c", 0.1301, 0.9735, 0.557], ["Bi", "4c", 0.1805, 0.0077, 0.2252], ["Bi", "4c", 0.2101, 0.5616, 0.5322], ["Bi", "4c", 0.2414, 0.0032, 0.8111], ["Mo", "2a", 0, 0.4906, 0], ["Mo", "4c", 0.0813, 0.9862, 0.94], ["Mo", "4c", 0.1611, 0.5157, 0.9007], ["O", "2b", 0, 0.2136, 0.5], ["O", "2b", 0, 0.7106, 0.5], ["O", "4c", 0.0137, 0.3199, 0.8451], ["O", "4c", 0.0393, 0.6707, 0.0896], ["O", "4c", 0.0451, 0.8552, 0.7942], ["O", "4c", 0.0683, 0.1389, 0.1049], ["O", "4c", 0.0733, 0.2666, 0.4287], ["O", "4c", 0.0764, 0.7555, 0.4466], ["O", "4c", 0.1052, 0.1895, 0.8351], ["O", "4c", 0.1181, 0.7768, 0.0165], ["O", "4c", 0.1282, 0.6139, 0.7291], ["O", "4c", 0.1497, 0.2128, 0.3777], ["O", "4c", 0.1525, 0.7272, 0.3924], ["O", "4c", 0.1559, 0.3711, 0.0839], ["O", "4c", 0.1918, 0.3157, 0.819], ["O", "4c", 0.195, 0.7467, 0.9577], ["O", "4c", 0.198, 0.9095, 0.6251], ["O", "4c", 0.2317, 0.7313, 0.3422], ["O", "4c", 0.2329, 0.2142, 0.3064]], "relaxed_in": "r²SCAN", "starting_structure": "a calculated one from the Materials Project"}, "values": {"host_band_gap_eV": 3.64, "stable_charges": [-1], "further_charges_may_be_stable": true, "transition_levels": [], "formation_energy_with_fermi_level_at_valence_band_top_eV": {"-1": 2.0}, "formation_energy_with_fermi_level_in_mid_gap_eV": 0.18, "growth_for_these_energies": {"favours_the_defect": "most", "chemical_potentials_from_elements_at_0_K_eV": {"Nb": -7.8, "Mo": -5.85}, "in_equilibrium_with": ["O₂ gas at 1000 K and 1 bar", "solid Bi₁₀Mo₃O₂₄ from the Materials Project", "solid BiNbO₄ from the Materials Project"]}}, "ground_state": {"method": "r²SCAN", "program": "our DFT code", "energy_above_hull_meV_per_atom": 1, "magnetic_order": "none"}, "notes_on_the_results": {"notes": ["Aligned by the mean electrostatic potential, HSE06's valence-band top lies 0.49 eV below r²SCAN's, and its conduction-band bottom 0.30 eV above r²SCAN's, whose gap is 2.84 eV with the supercell's settings. These values leave out spin–orbit coupling, which narrows the ground state's gap by 0.10 eV. Unless it is said below, a deep level stays put while those edges move, so its depth changes by that edge's shift.", "The formation energies and levels are from single points in our DFT code with r²SCAN, at the same k-point, on the structures that VASP relaxed: the perfect cell's and the defect's at charges of +1, 0 and −1, and also as the trapped hole distorts it. The elements' energies are our DFT code's too, as the chemical potentials are. The structures, the spins, the orbitals that decide which states count and the relaxation that follows a capture are VASP's. So are r²SCAN's own gap and band edges above.", "At a charge of −1, it has 4 O at 1.88 to 1.95 Å, where Mo had 4 O at 1.77 to 1.82 Å. At a charge of +1, it has 5 O at 1.88 to 2.25 Å, where Mo had 5 O at 1.77 to 2.43 Å, and 2 O atoms have moved 0.8 Å off their sites.", "These energies put the crystal 1 meV per atom above its competing phases of other formulas, which is within the functional's error, so it is taken as level with them, which narrows the chemical potentials' range or fixes them.", "The following capture's numbers are only for information, and aren't settled, since the energy of one of its two charges isn't. At a charge of 0 the defect can capture an electron from the conduction-band bottom, which frees 2.93 eV. The atoms then move, by 4.8 amu^½ Å in mass-weighted distance, and give 0.74 eV to phonons, so the emission peaks at 2.19 eV. Of that relaxation, 0.22 eV is the correction for the cell's size, mostly for the ions' polarisation beyond it. The motion and its forces are only those within the cell. By the forces that set off that motion, the phonons' mean energy is 61 meV, and so the Huang–Rhys factor is 12. That makes the band 0.50 eV wide at half its height in the cold, and 0.55 eV at 300 K. The two states' parabolas cross 1.6 eV up, which is the classical barrier to capture without light. Any error in HSE06's gap passes into these energies. This capture is at the level (0/−1), 0.71 eV above the valence-band top and 2.93 eV below the conduction-band bottom. That isn't among the levels above, since the state at a charge of 0 misses being stable by 0.20 eV where it comes nearest. In that state the hole traps itself. 25% of its orbital is on one Bi, with 52% in all on five O nearby. The Bi's 5 bonds to O, of 2.23 to 2.36 Å, shorten by between 0.03 and 0.13 Å. Farther out, one O at 2.89 Å moves most, by 0.28 Å.", "At a charge of +1, but for the move of the valence-band top to HSE06's, holes are bound hardly more deeply than in the perfect crystal, if at all, and may lie on the host. So that charge isn't counted. Whether a charge more positive than −1 is stable isn't known, since that turns on an energy that this method can't give.", "These numbers aren't settled, and are only for information. With the Fermi level at the valence-band top, the formation energy came out at 0.17 eV at a charge of +1 and 1.29 eV at 0. Counted from the valence-band top, the runs put the level (+1/−1) at 0.91 eV.", "O₂ is taken as no richer than at 1000 K and 1 bar, and all else is at 0 K. With the Fermi level less than 1.64 eV below the conduction-band bottom its energy is below zero, so it would form until it had pushed the Fermi level back.", "This Nb has no valence electron left to give once the defect's charge is −1, so at +1 the further holes are on the host's atoms, some of which may have formed a new bond. Only the nearest neighbours are listed, so longer bonds may be left out. In such a compound of Bi and Mo, HSE06's gap may be too wide as well as too narrow, and the levels' depths err with it. The edges' error also passes into the formation energies of charged states, and of those with a shallow or localised carrier.", "The remaining notes are on the crystal's structure and ground state.", "Without spin–orbit coupling, a wide gap in r²SCAN of an oxide of Bi is typically within about 10% of the measured edge of absorption."]}, "run_times": {"this_property": ["Our DFT code, r²SCAN single point (55 atoms, 60 k-points): 52 s on 16 vCPUs (AMD EPYC).", "Our DFT code, r²SCAN single point, 5 runs (110 atoms, 1 k-point): from 45 s (charged cell) to 3.3 min (spin-polarised) on 4 vCPUs (Intel Xeon), summing to 10 min.", "Our DFT code, HSE06 single point with band energies (55 atoms, 15 k-points, bands at 6 k-points): 11 min on 32 vCPUs (AMD EPYC).", "Our DFT code, r²SCAN single point with band energies (55 atoms, 25 k-points, bands at 4 k-points): 28 s on 16 vCPUs (AMD EPYC).", "Our DFT code, r²SCAN single point with band energies (55 atoms, 25 k-points, bands at 12 k-points): 2.5 min on 4 vCPUs (Intel Xeon).", "Our DFT code, r²SCAN DFPT Γ-point phonons, permittivity and Born charges with their ground state (55 atoms, 25 k-points, further k-points of its own for the field's response): 16 min on 16 vCPUs (AMD EPYC).", "pydefect, finite-size charge corrections, 19 runs: 2 to 6 s each on 4 vCPUs (AMD EPYC), summing to 67 s.", "Its runs, timed or not, include those on the perfect crystal, and any on an element, but not those behind its hull of competing phases."]}}